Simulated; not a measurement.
{"material": "amorphous Si₆Se₉₄", "nominal_atomic_percent": {"Se": 94.0, "Si": 6.0}, "how_its_cells_were_made": "A learned potential (a NEP) cooled 6 melts of about 100 atoms (starting temperature 1200 K) at 0.7 K/ps, under 0.3 GPa, and another, PET-MAD, annealed them. VASP, in r²SCAN+rVV10 without spin, then relaxed each glass's atoms and volume at 0 K. The melts were cooled under a load, which was chosen to bring six trial glasses near their measured densities. So fast a quench leaves more disorder than a real glass has, and the composition may really crystallise or unmix.", "cell": "Number 5 of 6. One cell's values scatter about the glass's.", "atoms_in_the_cell": {"Se": 94, "Si": 6}, "structure": {"method": "A learned potential's quench, last relaxed in r²SCAN+rVV10 by our DFT code.", "cubic_cell_side_angstrom": 14.64, "positions_angstrom": {"Se": [[4.32, 6.48, 11.59], [2.4, 1.49, 8.52], [5.87, 12.45, 3.1], [12.29, 2.08, 3.95], [12.69, 8.07, 6.72], [4.9, 6.74, 9.24], [2.1, 12.4, 12.01], [7.53, 0.16, 9.58], [8.0, 10.74, 10.88], [10.48, 13.89, 8.53], [7.07, 4.48, 9.89], [11.36, 7.89, 2.98], [0.87, 11.15, 10.48], [2.69, 11.81, 5.28], [10.0, 13.42, 12.21], [6.54, 6.14, 14.58], [7.31, 1.61, 4.25], [14.44, 6.25, 4.2], [5.36, 2.66, 13.12], [4.54, 0.58, 12.43], [1.77, 5.17, 9.21], [5.26, 3.07, 9.47], [9.13, 6.8, 6.23], [0.4, 14.34, 4.98], [10.02, 12.37, 5.32], [10.17, 3.24, 8.42], [0.68, 7.55, 11.76], [4.3, 14.11, 14.51], [4.37, 13.13, 8.37], [2.91, 8.29, 11.95], [8.93, 3.1, 10.43], [2.91, 9.42, 8.05], [13.7, 7.99, 2.74], [14.29, 14.13, 8.58], [1.4, 6.02, 0.41], [3.18, 7.46, 1.16], [6.73, 12.88, 8.51], [3.42, 6.61, 3.32], [9.39, 12.56, 3.07], [10.99, 13.61, 1.73], [9.66, 4.58, 3.73], [9.84, 6.27, 12.65], [10.74, 7.36, 0.72], [14.37, 2.77, 3.01], [12.41, 12.63, 8.6], [7.76, 14.2, 11.86], [7.89, 3.79, 5.03], [13.17, 12.74, 12.95], [12.99, 13.14, 5.03], [11.25, 8.72, 8.46], [10.73, 5.54, 8.3], [4.65, 3.49, 2.59], [1.73, 7.54, 4.69], [12.51, 10.59, 1.22], [6.44, 12.67, 5.4], [10.54, 1.89, 14.22], [4.34, 11.72, 11.57], [0.54, 0.46, 2.79], [9.03, 8.71, 7.53], [7.29, 8.61, 11.58], [9.64, 0.99, 1.5], [11.52, 3.98, 5.06], [13.73, 3.09, 7.71], [14.03, 3.2, 0.55], [11.81, 3.76, 0.33], [13.61, 10.97, 4.35], [14.17, 11.11, 14.25], [5.0, 9.04, 9.07], [5.11, 10.2, 3.0], [12.48, 5.72, 10.18], [9.95, 14.57, 6.3], [0.87, 3.84, 10.96], [6.03, 12.57, 14.58], [2.96, 2.71, 1.19], [4.97, 10.69, 13.56], [12.45, 1.91, 10.98], [3.4, 3.8, 13.77], [13.73, 0.16, 14.02], [6.73, 9.05, 4.24], [8.15, 8.17, 2.62], [14.49, 1.23, 12.1], [8.87, 10.61, 14.63], [11.35, 9.78, 12.32], [14.62, 7.54, 14.03], [7.1, 6.09, 2.2], [2.39, 3.75, 5.81], [8.86, 7.12, 10.66], [14.21, 9.79, 6.32], [6.49, 2.01, 2.1], [8.24, 4.84, 13.6], [1.12, 12.32, 8.44], [5.76, 2.34, 7.24], [3.72, 9.77, 5.85], [3.65, 0.47, 4.94]], "Si": [[10.89, 9.52, 14.55], [1.34, 3.43, 7.83], [13.43, 3.72, 9.93], [3.6, 1.98, 6.64], [4.33, 13.21, 6.05], [9.52, 11.18, 12.51]]}}, "density": {"method": "The volume that VASP's r²SCAN+rVV10 gave after the learned potential's quench.", "known_error": "It was about 4% under the measured density in 32 chalcogenide glasses and films.", "g_per_cm3": 4.02}, "thermal_conductivity": {"method": "Calculated by the harmonic theory of Allen and Feldman, in r²SCAN+rVV10 without spin, by our plane-wave PAW DFT code. That relaxed the cell's atoms again at its volume, to 0.003 eV/Å, and found its force constants by perturbation theory, at 300 eV and Γ. They were interpolated to 4×4×4 wavevectors, with the long-ranged forces of the Born charges. A mode's diffusivity sums its couplings to the others by the heat flux, and we gave that sum's delta function a Gaussian's standard deviation of 0.37 meV, which is four spacings of the lower half of the modes. The modes have Bose–Einstein statistics, and the structure is frozen at every temperature. Anharmonicity, the long free paths of sound waves, any electrons' heat and a film's interfaces are left out.", "known_error": "It usually reads low, and it failed its check on changes. For about 35 chalcogenide glasses and films at room temperature, it gave a median of about 0.75 of the measured value, and 0.6 to 1.15 for eight in ten. Most bulk selenides read about 0.7, as did Ge₂Sb₂Te₅, the best-measured film, while one laboratory's films and two Te-rich glasses mostly read high. It followed the changes among bulk Ge–Ga–Se glasses, but among like tellurides it did worse than assuming none. Other temperatures are unchecked, and many such glasses soften or crystallise below 600 K.", "at_300_k_w_per_m_k": 0.136, "along_x_y_and_z_at_300_k_w_per_m_k": [0.14, 0.126, 0.141], "by_temperature_w_per_m_k": {"100 K": 0.125, "150 K": 0.131, "200 K": 0.134, "250 K": 0.135, "300 K": 0.136, "400 K": 0.136, "500 K": 0.137, "600 K": 0.137}}, "dielectric_response": {"method": "Perturbation theory in r²SCAN+rVV10 by our DFT code, on one shifted k-point, with the ions' part from the harmonic modes at Γ. One soft mode can dominate that part in a cell.", "known_error": "These weren't checked against measurements, and defect levels in a quenched cell's gap can inflate them. In 99 chalcogenide cells the electronic constant was a median 6% above that of a method in VASP, and the static one 9%. In this cell, the program warned that the k-points may be too few for this response.", "electronic_dielectric_constant": 6.96, "static_dielectric_constant": 9.7, "mean_born_charges_e": {"Se": -0.15, "Si": 2.4}}, "run_times": ["r²SCAN+rVV10 relaxation, perturbation theory with a field and Allen–Feldman sums in our DFT code (100 atoms): 1,219 s on 16 vCPUs (AMD EPYC)."]}